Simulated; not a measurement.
{"formula": "BaSr7Mn3Ti5O24", "space_group": "Cm", "property": "Bader charges", "method": {"name": "r²SCAN+U (U = 1.7 eV on Mn and 1.4 eV on Ti), with Bader's analysis of the density", "program": "our DFT code", "known_error": "In our tests on over 100 crystals, our DFT code's and VASP's mean charges of an element differed by 0.01 e in the median, and by about 0.3 e at most, in perchlorates, where our DFT code's match a calculation with all the electrons."}, "notes": ["Sites are numbered by element in the order of the structure's list, and are given only where an element's atoms differ by 0.05 e or more.", "A Bader charge is not an oxidation state: in a salt it's usually smaller, and in an alloy it also counts how the atoms share the space.", "Our own script averages the atoms' charges, and gives any maximum of the density on a bond between two like atoms of a non-metal or metalloid to those atoms.", "The remaining notes are on the crystal's structure and ground state.", "In our tests on oxides, the gap in r²SCAN with a U missed measured ones by 0.5 eV on average, and was about as often too wide as too narrow.", "r²SCAN+U can choose the wrong magnetic order, or give one to a crystal that really has none."], "values": {"mean_charges_e": {"Ba": 1.56, "Sr": 1.63, "Mn": 2.02, "Ti": 2.37, "O": -1.29}, "charges_of_unlike_sites_e": {"O1": -1.27, "O2": -1.28, "O3": -1.33, "O4": -1.32, "O5": -1.27, "O6": -1.32, "O7": -1.33, "O8": -1.23, "O9": -1.33, "O10": -1.28, "O11": -1.32, "O12": -1.22, "O13": -1.28, "O14": -1.27}, "mean_basin_volumes_Å3": {"Ba": 19.5, "Sr": 15.2, "Mn": 6.7, "Ti": 6.6, "O": 12.0}}, "structure": {"cell": {"a": 10.983, "b": 10.981, "c": 7.757, "beta": 90.01}, "sites": [["Ba", "2a", 0, 0, 0.0001], ["Sr", "2a", 0.0002, 0, 0.4914], ["Sr", "2a", 0.4969, 0, 0.0005], ["Sr", "2a", 0.4971, 0, 0.4918], ["Sr", "4b", 0.2489, 0.2482, 0.0012], ["Sr", "4b", 0.2488, 0.2486, 0.4919], ["Mn", "2a", 0.25, 0, 0.2471], ["Mn", "4b", 0.4983, 0.2487, 0.2471], ["Ti", "2a", 0.2498, 0, 0.7438], ["Ti", "2a", 0.7464, 0, 0.2474], ["Ti", "2a", 0.7475, 0, 0.7452], ["Ti", "4b", 0.4987, 0.2488, 0.7441], ["O", "2a", 0.2506, 0, 0.4916], ["O", "2a", 0.252, 0, 1.0024], ["O", "2a", 0.7456, 0, 0.9983], ["O", "2a", 0.7481, 0, 0.495], ["O", "4b", 0.1213, 0.3736, 0.2481], ["O", "4b", 0.1231, 0.3753, 0.7452], ["O", "4b", 0.1257, 0.1263, 0.743], ["O", "4b", 0.1266, 0.1268, 0.2517], ["O", "4b", 0.3727, 0.3732, 0.7438], ["O", "4b", 0.3743, 0.3709, 0.2499], ["O", "4b", 0.3743, 0.1242, 0.746], ["O", "4b", 0.3744, 0.1242, 0.2473], ["O", "4b", 0.4993, 0.2466, 1.0019], ["O", "4b", 0.4985, 0.2487, 0.4918]], "relaxed_in": "r²SCAN+U (U = 1.7 eV on Mn and 1.4 eV on Ti)", "starting_structure": "a calculated one from the Materials Project"}, "ground_state": {"method": "r²SCAN+U", "program": "our DFT code", "energy_above_hull_meV_per_atom": 21, "magnetic_order": "antiferromagnetic"}, "run_times": {"this_property": ["Our DFT code, r²SCAN+U single point with Bader charges (80 atoms, 48 k-points, spin-polarised): 7.6 min on 16 vCPUs (AMD EPYC)."]}}